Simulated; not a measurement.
{"formula": "Ti6AuGa5", "space_group": "Immm", "property": "Mössbauer parameters", "of": {"nucleus": "197Au"}, "method": {"name": "r²SCAN", "program": "dft", "known_error": "Those of linear gold(I) were 11 to 38% too small, and those of square-planar gold(III) up to 1.9 mm/s off, most of all where the measured one is near zero. These runs use the DFT code's usual PAW data, as the ground state did."}, "notes": ["The hyperfine field rests on the calculated magnetic order, leaves out its orbital and dipolar parts, which can be as large, and isn't given as a value. It has hardly been tested at this nucleus, and may be several times off.", "Spin–orbit coupling is left out, which can move the gradients at and beside Au. In our tests it moved some heavy elements' by next to nothing, and Bi's in Bi₂Se₃ by over half.", "The gradients are those of the magnetic state, whose order, uneven filling of the orbitals or slight distortion can give a site a gradient or an asymmetry that the structure's symmetry forbids.", "The line was fitted to shifts from −1.47 to +2.45 mm/s, so one outside that range may be further off.", "The remaining notes are on the crystal's structure and ground state.", "r²SCAN can give a metal moments that are too large, or that the real one lacks, and can choose the wrong order."], "caution": "The crystal's structure or ground state is in some doubt; see the notes after the results.", "values": {"sites": {"Au": {"isomer_shift_mm_per_s": null, "quadrupole_splitting_mm_per_s": -2.55, "Vzz_1e21_V_per_m2": -24.0, "asymmetry": 0.09, "Vzz_axis": "along b", "contact_hyperfine_field_T": null}}}, "structure": {"cell": {"a": 3.949, "b": 8.028, "c": 11.908}, "sites": [["Ti", "4g", 0, 0.2615, 0], ["Ti", "8l", 0, 0.243, 0.3319], ["Au", "2b", 0, 0.5, 0.5], ["Ga", "2c", 0.5, 0.5, 0], ["Ga", "4i", 0, 0, 0.1609], ["Ga", "4j", 0.5, 0, 0.3287]], "relaxed_in": "r²SCAN", "starting_structure": "a calculated one from the Open Quantum Materials Database"}, "ground_state": {"method": "r²SCAN", "program": "dft", "energy_above_hull_meV_per_atom": 0, "magnetic_order": "antiferromagnetic", "kind_of_order_is_decided_in_this_method": false}, "notes_on_the_results": {"notes": ["The parameters are for atoms at rest. Velocities are for the γ ray of 77.3 keV. The splitting has the sign of eQVzz, for the ground level's tabulated quadrupole moment Q of +547 mb (Stone, IAEA, INDC(NDS)-0833, 2021).", "At Au the isomer shift comes out as +4.14 mm/s.", "At Au the calculation gives a contact hyperfine field of zero.", "By Löwdin's projections in the DFT code, Au's d orbitals hold 9.49 electrons, and dxy + dx²−y² − (dxz + dyz)/2 − dz² is 0.00, with z along the axis of Vzz. These counts move charge from anions to cations, so they compare only between sites with like neighbours, and to about 0.03 electron. A positive imbalance makes Vzz more positive, but uneven p orbitals, which aren't counted, often outweigh it.", "The isomer shift is against a source in Pt, from the density at the nucleus by a straight line that is fitted to the measured shifts of 12 sites. It misses those by nearly a fifth of their range, so the shift isn't given as a value.", "The remaining notes are on the crystal's structure and ground state.", "The magnetic order is undecided, since the lowest states are too close to rank with confidence.", "In its magnetic order, a distortion strains the crystal by up to 0.5%, which is averaged out in the structure that is given."]}, "run_times": {"this_property": ["r²SCAN single point with electric field gradients (24 atoms, 540 k-points, spin-polarised): 10 min on 16 vCPUs (Intel Xeon).", "r²SCAN single point with electric field gradients on a coarser k-mesh as a check (24 atoms, 297 k-points, spin-polarised): 2.8 min on 16 vCPUs (Intel Xeon).", "r²SCAN single point, 2 runs (24 atoms, 320 k-points, spin-polarised): 2.5 to 7.3 min each on 16 vCPUs (AMD EPYC).", "Together these used 6.1 vCPU-hours."]}}